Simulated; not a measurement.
{"formula": "Nb2CoAl3", "space_group": "P6_3/mmc", "property": "relaxed structure and formation energy", "method": {"name": "r²SCAN", "program": "dft", "known_error": "On magnetic metals in our tests, it missed measured formation enthalpies by 0.08 eV per atom and volumes by 2% on average. Its competing phases and elements may have used any of our builds. Put on one zero, their energies agreed within 0.13 meV per atom in nine of ten, but about one magnetic run in fifty ended in another state."}, "notes": ["A learned potential took the relaxation's first steps, and DFT finished it. No distortion of lower symmetry was looked for, except any that an order of spins or orbitals brings, so the crystal may be unstable against one.", "The hull is built from a list of measured and predicted phases of these elements, in the same method. Most of those were relaxed by a learned potential and then loosely by DFT, which in a few left the potential's cell as it was.", "In our tests the cohesive energies of 22 transition metals missed by 0.4 eV per atom on average, and a compound carries its elements' errors in proportion.", "The states at the Fermi level are averaged over about 0.1 eV.", "The formation energy is relative to bcc Nb, ferromagnetic fcc Co (lower in r²SCAN than its usual form) and fcc Al.", "Our list of phases has no other structure of this formula, so none was compared.", "r²SCAN puts the magnetic metals Cr, Fe and Co too low in energy beside many of their compounds, so one that has been made can seem unstable, most of all where that element is among its competing phases. In our tests, the formation energies of CoSb, Co₂P, Zr₂Co, HfCo₂, FeGe, FeSi and Cr₃Si lay about 0.1 to 0.2 eV per atom above measured ones, but those of Pt's alloys with Cr or Fe (CrPt₃, FePt, FePt₃ and Fe₃Pt) lay about as far below.", "r²SCAN can give a metal moments that are too large, or that the real one lacks, and can choose the wrong order."], "caution": "Some of these results are doubtful; see the notes after them.", "structure": {"cell": {"a": 5.117, "c": 7.821}, "sites": [["Nb", "4f", "1/3", "2/3", 0.0695], ["Co", "2a", 0, 0, 0], ["Al", "6h", 0.833, 0.666, 0.25]], "relaxed_in": "r²SCAN", "before_relaxation": {"source": "a calculated one from the Open Quantum Materials Database", "space_group": "P6_3/mmc", "cell": {"a": 5.15, "c": 7.764}, "sites": [["Nb", "4f", "1/3", "2/3", 0.07], ["Co", "2a", 0, 0, 0], ["Al", "6h", 0.8332, 0.6664, 0.25]]}}, "values": {"formation_energy_eV_per_atom": -0.472, "energy_above_hull_meV_per_atom": 0, "cohesive_energy_eV_per_atom": 5.2, "band_gap_eV": 0.0, "states_at_fermi_level_per_eV_per_atom": 0.63, "unenhanced_sommerfeld_coefficient_mJ_per_K2_per_mol_of_atoms": 1.48, "density_g_per_cm3": 6.1, "volume_Å3_per_atom": 14.78, "magnetic_order": "antiferromagnetic", "kind_of_order_is_decided_in_this_method": false, "net_moment_μB_per_formula_unit": 0.0, "dimensions_of_bonding": 3, "is_polar": false, "nearest_neighbours_Å": {"Co–Al": 2.45, "Nb–Nb": 2.82}, "neighbours": {"Nb": "4 Nb (1 at 2.82 and 3 at 3.15 Å), 9 Al (3 at 2.90 and 6 at 2.92 Å) and 3 Co at 3.00 Å", "Co": "6 Al at 2.45 Å and 6 Nb at 3.00 Å [icosahedron]", "Al": "2 Co at 2.45 Å, 4 Al (2 at 2.55 and 2 at 2.56 Å) and 6 Nb (2 at 2.90 and 4 at 2.92 Å) [icosahedron]"}, "shortest_distances_of_other_pairs_Å": {"Co–Co": 3.91}, "lowest_mixture_of_other_formulas": [{"formula": "Nb2Al", "space_group": "P4_2/mnm", "share_of_atoms": 0.4, "formation_energy_eV_per_atom": -0.349, "structure_is_from": "the Materials Project"}, {"formula": "CoAl", "space_group": "Pm-3m", "share_of_atoms": 0.333, "formation_energy_eV_per_atom": -0.537, "structure_is_from": "the Materials Project"}, {"formula": "NbAl3", "space_group": "I4/mmm", "share_of_atoms": 0.267, "formation_energy_eV_per_atom": -0.481, "structure_is_from": "the Materials Project"}], "energy_above_that_mixture_meV_per_atom": -25}, "notes_on_the_results": {"notes": ["The relaxed crystal is itself among the listed phases, one built by analogy with a form of Nb₂IrAl₃.", "The magnetic order is undecided, since the lowest states are too close to rank with confidence."]}, "run_times": {"relaxation_and_ground_state": ["The learned potential PET-OMat, first guess at the structure, which DFT may not use (12 atoms): 9 s on 4 vCPUs (AMD EPYC).", "r²SCAN single point, 6 runs (12 atoms): from 8 s (320 k-points, light settings) to 18 s (8×8×8 k-mesh, spin-polarised, light settings) on 4 vCPUs (AMD EPYC), summing to 81 s.", "r²SCAN single point, 7 runs (spin-polarised): from 10 s (12 atoms, 700 k-points) to 61 s (48 atoms, 96 k-points, light settings) on 16 vCPUs (AMD EPYC), summing to 2.9 min.", "r²SCAN relaxation, 2 runs (12 atoms, spin-polarised): 12 s (320 k-points, 4 steps) and 13 s (245 k-points, 6 steps) on 16 vCPUs (AMD EPYC).", "r²SCAN single point with band energies (12 atoms, 700 k-points, bands at 192 k-points, spin-polarised): 18 s on 16 vCPUs (AMD EPYC).", "Together these used 64 vCPU-minutes."]}}